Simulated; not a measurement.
{"formula": "PdIn", "space_group": "Pm-3m", "property": "relaxed structure and ground state", "method": {"name": "r²SCAN+D4", "program": "dft", "in_general": "The crystal is relaxed with density functional theory in a plane-wave PAW code, using r²SCAN+D4, with spin. That is r²SCAN, a meta-GGA functional, with the D4 correction for dispersion forces. DFT starts from a learned potential's guess (PET-MAD or PET-OMat) where that lies near the starting structure, and from the starting structure too where the guess goes far. A few collinear magnetic orders are tried wherever a moment survives, and the relaxation keeps the starting symmetry unless such an order lowers it. All this is at 0 K, for perfectly ordered crystals, without zero-point energy, spin–orbit coupling or a Hubbard U. D4 adds an attraction between pairs of atoms, whose strength goes by their elements, their numbers of neighbours and their estimated charges, and a term for triples. For many elements the pairs' strength can change abruptly with the number of neighbours, which put steps of up to 40 meV per atom in the energies of their measured crystals as we scaled the cells. Such steps turned up with Be, Na, Mg, K, Ca, Cr, Mn, Fe, Co, Ni, Rb, Sr, Tc, Ru, Pd, In, Sn, Cs, Ba, Eu, Re, Os, Tl and Pb, though seldom with some of them. Smaller ones, of up to about 7 meV per atom, also turned up with some of the other elements, most often Mo and W."}, "notes": ["The dispersion term of r²SCAN+D4 can change abruptly with an atom's number of neighbours. As we scaled measured crystals' cells, this put steps of up to 23 meV per atom in the energies of some with Pd, and of up to 8 meV per atom in the energies of some with In. We didn't check this crystal or its elements' references for such a step. One could make its cell and energy wrong."], "structure": {"cell": {"a": 3.257}, "sites": [["Pd", "1a", 0, 0, 0], ["In", "1b", 0.5, 0.5, 0.5]], "relaxed_in": "r²SCAN+D4", "starting_structure": "a calculated one from the Materials Project", "before_relaxation": {"space_group": "Pm-3m", "cell": {"a": 3.272}, "sites": [["Pd", "1a", 0, 0, 0], ["In", "1b", 0.5, 0.5, 0.5]]}}, "values": {"volume_Å3_per_atom": 17.27, "density_g_per_cm3": 10.63, "formation_energy_eV_per_atom": -0.583, "band_gap_eV": 0.0, "magnetic_order": "none"}, "notes_on_the_results": {"notes": ["Relaxed PdIn: space group Pm-3m, 2 atoms in the primitive cell, 17.27 Å³ per atom, 10.63 g/cm³", "Neighbours: Pd has 8 In at 2.82 Å and 6 Pd at 3.26 Å. In has 8 Pd at 2.82 Å and 6 In at 3.26 Å.", "Formation energy: −0.583 eV per atom, from fcc Pd (space group Fm-3m, ferromagnetic in r²SCAN+D4, unlike the real metal; the moments lower it by about 10 meV per atom) and fcc In (space group Fm-3m, not its usual form).", "Magnetism: no moments. No lower state came from starting with parallel spins.", "Band gap (r²SCAN+D4): none, so it is a metal. The density of states at the Fermi level, averaged over about 0.1 eV, is 0.31 per eV per atom."]}, "run_times": {"this_calculation": ["r²SCAN+D4 single point, 4 runs (2 atoms): from 3 s (256 k-points, spin-polarised) to 4 s (1,458 k-points, spin-polarised, light settings) on 4 vCPUs (AMD EPYC), summing to 14 s.", "r²SCAN+D4 relaxation, 2 runs (2 atoms, 5 steps): 5 s (2,916 k-points) and 8 s (6,912 k-points) on 4 vCPUs (AMD EPYC).", "r²SCAN+D4 single point with band energies (2 atoms, 1,372 k-points, bands at 204 k-points): 4 s on 4 vCPUs (AMD EPYC).", "Together these used 2.1 vCPU-minutes."]}}